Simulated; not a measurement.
{"formula": "Hg2OCl", "space_group": "C2/c", "property": "phonon spectrum", "method": {"name": "harmonic phonons by finite displacements in r²SCAN", "program": "The DFT code for the forces and phonopy 4.13 for the interpolation, with our own scripts for the force constants and sums", "known_error": "In our tests of r²SCAN on insulators without moments, the highest optical frequency at Γ, without any longitudinal shift, was typically 1.3% from the measured one (91 crystals) and the entropy at 298 K 1.2% (62), with nine in ten within about 6 and 4%, but one soft polar mode was 30% too low."}, "notes": ["The force constants are from frozen waves at 6 distinct wavevectors, on a superlattice that is at least 11 Å across.", "The LO–TO splitting is from Born charges and ε∞ found by perturbation theory with r²SCAN.", "The optical frequencies at Γ are without the shift of the longitudinal modes.", "The sums over the modes are given whether or not the crystal survives to each temperature, and leave out anharmonicity and thermal expansion.", "An instability between the calculated wavevectors could be missed, as could a weak one to a uniform strain.", "The Debye temperature is that of a Debye spectrum with the same mean frequency, and can lie far from the usual one, which rests on the sound waves.", "The dispersion's lines are in the reciprocal axes of the conventional cell, and run from Γ up to the wave that doubles the primitive cell. A point with * is interpolated, which is least sure for the lowest branches, and can make a real mode imaginary. At ζ = 0 the longitudinal modes have their shift for that direction.", "Wavevectors q are in the reciprocal axes of the conventional cell.", "The values leave out spin–orbit coupling.", "The remaining notes are on the crystal's structure and ground state.", "The gap in r²SCAN is typically 20 to 30% too narrow, by our tests."], "caution": "The crystal's structure or ground state is in some doubt; see the notes after the results.", "structure": {"cell": {"a": 12.034, "b": 5.957, "c": 9.612, "beta": 105.44}, "sites": [["Hg", "4c", 0.25, 0.25, 0], ["Hg", "4e", 0, 0.5907, 0.25], ["Hg", "8f", 0.0493, 0.1928, 0.3956], ["O", "8f", 0.0792, 0.1769, 0.9385], ["Cl", "8f", 0.1924, 0.2882, 0.6435]], "relaxed_in": "r²SCAN", "starting_structure": "a measured one from the Crystallography Open Database"}, "values": {"has_imaginary_modes": false, "highest_frequency_cm-1": 585, "optical_frequencies_at_gamma_cm-1": [28, 37, 41, 42, 46, 52, 54, 55, 58, 62, 68, 73, 76, 81, 91, 94, 99, 101, 102, 106, 109, 110, 120, 125, 133, 153, 157, 164, 168, 172, 186, 200, 200, 262, 273, 299, 333, 353, 362, 379, 388, 523, 528, 547, 552], "highest_longitudinal_frequency_at_gamma_cm-1": 584, "frequencies_at_zone_boundary_cm-1": {"q = (0, 0, 1/2)": [21, 21, 29, 29, 41, 41, 48, 48, 51, 51, 54, 54, 66, 66, 72, 72, 80, 80, 93, 93, 107, 107, 109, 109, 116, 116, 132, 132, 154, 154, 168, 168, 192, 192, 202, 202, 268, 268, 333, 333, 358, 358, 386, 386, 526, 526, 552, 552], "q = (1, 0, 1/2)": [26, 26, 31, 31, 43, 43, 50, 50, 51, 51, 58, 58, 65, 65, 72, 72, 81, 81, 101, 101, 106, 106, 107, 107, 111, 111, 128, 128, 155, 155, 172, 172, 183, 183, 204, 204, 284, 284, 307, 307, 349, 349, 389, 389, 523, 523, 568, 568], "q = (1, 0, 0)": [28, 30, 31, 31, 34, 41, 46, 50, 52, 53, 56, 60, 60, 68, 76, 76, 86, 87, 89, 98, 100, 103, 108, 109, 110, 120, 131, 133, 144, 158, 171, 176, 189, 192, 196, 204, 256, 301, 303, 311, 346, 355, 383, 394, 519, 528, 559, 580], "q = (1/2, 1/2, 0)": [28, 34, 35, 37, 37, 40, 43, 48, 48, 53, 61, 62, 65, 70, 71, 76, 85, 87, 91, 94, 95, 99, 104, 106, 123, 123, 136, 138, 144, 146, 171, 172, 185, 192, 193, 193, 269, 270, 309, 312, 366, 373, 415, 422, 520, 528, 549, 564], "q = (1/2, 1/2, 1/2)": [29, 34, 37, 38, 42, 44, 44, 45, 50, 52, 54, 59, 65, 66, 78, 79, 81, 88, 89, 93, 94, 97, 102, 116, 119, 125, 129, 142, 146, 146, 169, 175, 181, 189, 195, 198, 270, 272, 308, 312, 358, 391, 396, 428, 519, 528, 549, 565]}, "dispersion_cm-1": {"(ζ, 0, 0)": {"ζ = 0": [0, 0, 0, 28, 37, 41, 43, 46, 53, 54, 56, 58, 62, 68, 73, 76, 81, 91, 94, 99, 101, 104, 106, 109, 111, 125, 130, 135, 153, 157, 164, 168, 186, 200, 200, 203, 262, 273, 299, 333, 353, 362, 379, 388, 523, 528, 552, 585], "ζ = 1/2*": [17, 19, 29, 35, 36, 38, 43, 46, 51, 53, 54, 60, 67, 68, 70, 76, 80, 84, 95, 98, 105, 105, 109, 110, 116, 117, 124, 132, 152, 155, 169, 174, 188, 193, 198, 204, 265, 275, 304, 326, 354, 354, 386, 387, 522, 528, 554, 582], "ζ = 1": [28, 30, 31, 31, 34, 41, 46, 50, 52, 53, 56, 60, 60, 68, 76, 76, 86, 87, 89, 98, 100, 103, 108, 109, 110, 120, 131, 133, 144, 158, 171, 176, 189, 192, 196, 204, 256, 301, 303, 311, 346, 355, 383, 394, 519, 528, 559, 580]}, "(0, ζ, 0)": {"ζ = 0": [0, 0, 0, 28, 37, 41, 42, 46, 52, 54, 55, 58, 62, 72, 73, 76, 86, 91, 99, 101, 102, 105, 109, 110, 110, 120, 127, 133, 153, 157, 164, 168, 172, 186, 200, 204, 262, 273, 299, 336, 353, 362, 379, 444, 523, 528, 547, 556], "ζ = 1/2*": [30, 32, 34, 35, 36, 38, 44, 51, 54, 56, 56, 62, 64, 64, 76, 79, 82, 83, 92, 92, 96, 99, 103, 118, 118, 124, 126, 143, 146, 147, 170, 170, 185, 193, 193, 194, 264, 277, 304, 315, 358, 391, 396, 432, 522, 523, 554, 561], "ζ = 1": [28, 30, 31, 31, 34, 41, 46, 50, 52, 53, 56, 60, 60, 68, 76, 76, 86, 87, 89, 98, 100, 103, 108, 109, 110, 120, 131, 133, 144, 158, 171, 176, 189, 192, 196, 204, 256, 301, 303, 311, 346, 355, 383, 394, 519, 528, 559, 580]}, "(0, 0, ζ)": {"ζ = 0": [0, 0, 0, 28, 37, 41, 42, 46, 52, 54, 57, 58, 62, 68, 73, 76, 81, 91, 94, 99, 101, 105, 106, 109, 111, 121, 125, 138, 153, 157, 164, 168, 186, 200, 200, 201, 262, 273, 333, 335, 353, 362, 383, 388, 523, 528, 550, 552], "ζ = 1/4*": [12, 15, 25, 26, 38, 42, 42, 45, 50, 54, 57, 59, 63, 68, 70, 78, 80, 84, 92, 96, 105, 106, 107, 111, 112, 120, 126, 136, 153, 156, 166, 168, 188, 197, 201, 202, 264, 272, 333, 334, 354, 360, 384, 387, 524, 527, 551, 552], "ζ = 1/2": [21, 21, 29, 29, 41, 41, 48, 48, 51, 51, 54, 54, 66, 66, 72, 72, 80, 80, 93, 93, 107, 107, 109, 109, 116, 116, 132, 132, 154, 154, 168, 168, 192, 192, 202, 202, 268, 268, 333, 333, 358, 358, 386, 386, 526, 526, 552, 552]}}, "density_of_states": {"bin_width_cm-1": 40, "percent_of_modes": [11, 23, 18, 11, 11, 1, 4, 4, 3, 4, 2, 0, 0, 6, 2]}, "mean_frequency_cm-1": 174, "mean_frequency_by_element_cm-1": {"Hg": 85, "O": 388, "Cl": 139}, "debye_temperature_of_the_mean_frequency_K": 334, "widest_gap_cm-1": 75, "branch_groups": [{"branches": 36, "range_cm-1": [0, 210], "kinetic_energy_percent": {"Hg": 65, "Cl": 33}}, {"branches": 4, "range_cm-1": [256, 339], "kinetic_energy_percent": {"O": 93}}, {"branches": 4, "range_cm-1": [346, 444], "kinetic_energy_percent": {"O": 95}}, {"branches": 2, "range_cm-1": [519, 529], "kinetic_energy_percent": {"O": 99}}, {"branches": 2, "range_cm-1": [547, 585], "kinetic_energy_percent": {"O": 89, "Hg": 10}}], "zero_point_energy_meV_per_atom": 32.4, "vibrational_free_energy_meV_per_atom": {"50 K": 31, "100 K": 24, "200 K": -1, "298 K": -37, "600 K": -189, "1000 K": -450}, "vibrational_entropy_J_per_K_mol_atoms": {"50 K": 8.1, "100 K": 17.6, "200 K": 30.6, "298 K": 39.4, "600 K": 56.0, "1000 K": 68.6}, "isochoric_heat_capacity_J_per_K_mol_atoms": {"50 K": 10.8, "100 K": 16.5, "200 K": 21.1, "298 K": 22.8, "600 K": 24.3, "1000 K": 24.7}, "isochoric_specific_heat_at_298_K_J_per_g_K": 0.202, "mean_on_site_force_constant_N_per_m": {"Hg": 141, "O": 157, "Cl": 46}, "rms_displacement_along_one_axis_at_298_K_Å": {"Hg": 0.123, "O": 0.112, "Cl": 0.142}, "rms_displacement_along_one_axis_at_0_K_Å": {"Hg": 0.038, "O": 0.059, "Cl": 0.064}, "rms_displacement_by_axis_at_298_K_Å": {"Hg": {"a": 0.142, "b": 0.11, "c": 0.118}, "O": {"a": 0.111, "b": 0.109, "c": 0.117}, "Cl": {"a": 0.126, "b": 0.173, "c": 0.123}}}, "ground_state": {"method": "r²SCAN", "program": "dft", "energy_above_hull_meV_per_atom": 4, "magnetic_order": "none"}, "notes_on_the_results": {"notes": ["The zone's boundary is listed only where a wave doubles the cell. The softest mode there has 93% of its kinetic energy on Hg, and moves the atoms mostly along a. Hg moves furthest.", "The remaining notes are on the crystal's structure and ground state.", "Only estimates put some other structures of this formula higher, so one may still be lower. They rest partly on a stored DFT result in the DFT code's r²SCAN+rVV10, shifted by a fit to the scale of the DFT code's r²SCAN, and partly on a structure that a learned potential relaxed, and DFT didn't."]}, "run_times": {"this_property": ["r²SCAN single point, 119 runs: from 14 s (16 atoms, 120 k-points) to 56 s (32 atoms, 60 k-points) on 16 vCPUs (AMD EPYC), summing to 77 min.", "r²SCAN DFPT permittivity and Born charges with their ground state (16 atoms, 50 k-points, further k-points of its own for the field's response): 53 s on 16 vCPUs (AMD EPYC).", "phonopy, phonon spectrum and thermal properties from given force constants (16 atoms): 6 s on 4 vCPUs (AMD EPYC).", "phonopy, phonon density of states from given force constants (16 atoms): 4 s on 4 vCPUs (AMD EPYC).", "phonopy, phonon dispersion from given force constants (16 atoms): 2 s on 4 vCPUs (AMD EPYC).", "Together these used 21 vCPU-hours."]}}